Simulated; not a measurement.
{"formula": "BaSnSiSe4", "space_group": "P2_1/m", "property": "surface energy and band edges", "of": {"face": "(1 0 0)", "termination": "2 Se, with Si at 1.37 Å beneath it as cut"}, "method": {"name": "r²SCAN+rVV10 on a slab, with HSE06 for the band edges that are marked so", "program": "dft", "known_error": "In our tests on ten faces, ionisation energies were on average 0.4 eV off in HSE06 and 0.8 in r²SCAN, and up to 1.1 and 1.7 too low (MgO), and seven faces' affinities 0.3 and 0.4 eV off on average, and up to 0.9 and 1.2; the surface energy is untested."}, "notes": ["The cut parts a slightly buckled plane of atoms, and a face that ends in the whole plane can have very different values.", "The cut breaks 6.5 Ba–Se (3.36 Å) bonds per nm², besides 6.5 Sn–Se (3.47 Å) contacts, for the two new faces together.", "The slab is bare and stoichiometric. A learned potential (PET-OMat) chose its cut and starting positions, from which r²SCAN+rVV10 relaxed it, with its middle held. A reconstruction may have been missed.", "The values leave out spin–orbit coupling.", "The remaining notes are on the crystal's structure and ground state.", "The gap in r²SCAN+rVV10 is typically 20 to 30% too narrow, by our tests."], "caution": "Some of these results are doubtful; see the notes after them.", "values": {"surface_energy_J_per_m2": 0.34, "ionisation_energy_eV": 5.47, "electron_affinity_eV": 3.35, "ionisation_energy_hse06_eV": 5.68, "electron_affinity_hse06_eV": 3.2, "gap_at_face_eV": 2.12, "tensile_surface_stress_averaged_over_directions_N_per_m": 0.1, "outer_atoms_move_out_from_slab_middle_A": {"Se": -0.02}}, "structure": {"cell": {"a": 6.923, "b": 6.949, "c": 8.796, "beta": 108.84}, "sites": [["Ba", "2e", 0.2273, 0.25, 0.4376], ["Sn", "2e", 0.261, 0.25, 0.9738], ["Si", "2e", 0.7166, 0.25, 0.8062], ["Se", "2e", 0.9061, 0.25, 0.639], ["Se", "2e", 0.9095, 0.25, 0.0704], ["Se", "4f", 0.4918, 0.0087, 0.2456]], "relaxed_in": "r²SCAN+rVV10", "starting_structure": "a calculated one from the Alexandria database", "slab": {"atoms": 42, "thickness_A": 19.7, "surface_cell": {"a": 6.95, "b": 8.8, "gamma": 90.0}}}, "ground_state": {"method": "r²SCAN+rVV10", "program": "dft", "energy_above_hull_meV_per_atom": 28, "magnetic_order": "none"}, "notes_on_the_results": {"notes": ["Relaxed in a learned potential, the crystal itself gains a little by distorting, which may have lowered this surface energy by up to 0.03 J/m²."]}, "run_times": {"this_property": ["The learned potential PET-OMat, first guess at the structure, which DFT may not use (14 atoms): 9 s on 4 vCPUs (Intel Xeon).", "The learned potential PET-OMat, screening and relaxations of candidate slabs, 3 runs (at most 128 atoms): from 68 s (1 face) to 4.2 min (13 faces) on 16 vCPUs, summing to 6.4 min.", "r²SCAN+rVV10 relaxation in a fixed cell, 6 runs (6 k-points, cell with vacuum): from 23 s (28 atoms, 5 steps) to 64 s (42 atoms, 10 steps) on 16 vCPUs (Intel Xeon), summing to 3.5 min.", "r²SCAN+rVV10 single point, 6 runs (9 k-points, cell with vacuum): from 11 s (28 atoms) to 34 s (42 atoms) on 16 vCPUs (Intel Xeon), summing to 2.1 min.", "r²SCAN+rVV10 single point, 5 runs: from 23 s (14 atoms, 36 k-points) to 32 s (28 atoms, 4 k-points, cell with vacuum) on 4 vCPUs (Intel Xeon), summing to 2.2 min.", "r²SCAN+rVV10 single point with band energies, 3 runs (42 atoms, 9 k-points, cell with vacuum): from 61 s (bands at 16 k-points) to 81 s (bands at 14 k-points) on 16 vCPUs (Intel Xeon), summing to 3.5 min.", "r²SCAN+rVV10 single point with band energies, 2 runs (14 atoms, bands at 1 k-point): 17 s (24 k-points) and 17 s (3×3×3 k-mesh) on 4 vCPUs (Intel Xeon).", "HSE06 single point with band energies (14 atoms, 24 k-points, bands at 7 k-points): 39 s on 16 vCPUs (Intel Xeon).", "HSE06 single point, 2 runs (28 atoms, 4 k-points, cell with vacuum): 51 to 53 s each on 16 vCPUs (Intel Xeon).", "Together these used 5.0 vCPU-hours.", "These runs were for 3 cuts of its faces together."]}}